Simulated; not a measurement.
{"formula": "Ta2Te2Se", "space_group": "C2/m", "property": "relaxed structure and formation energy", "method": {"name": "r²SCAN+rVV10", "program": "dft", "known_error": "On layered crystals in our tests, it missed measured formation enthalpies by 0.08 eV per atom and volumes by 1.9% on average. Its competing phases and elements may have used any of our builds. Put on one zero, their energies agreed within 0.13 meV per atom in nine of ten, but about one magnetic run in fifty ended in another state."}, "notes": ["The values with spin–orbit coupling rest on a further run, with no atom moved. All the others leave it out.", "The hull is built from a list of measured and predicted phases of these elements, in the same method. Most of those were relaxed by a learned potential and then loosely by DFT, which in a few left the potential's cell as it was.", "In our tests the cohesive energies of 22 transition metals missed by 0.4 eV per atom on average, and a compound carries its elements' errors in proportion.", "The states at the Fermi level are averaged over about 0.1 eV.", "A label such as Ta1 counts that element's sites, in the structure's order.", "The formation energy is relative to bcc Ta, trigonal Te and trigonal Se.", "Our list of phases has no other structure of this formula, so none was compared."], "structure": {"cell": {"a": 14.265, "b": 3.473, "c": 12.513, "beta": 126.49}, "sites": [["Ta", "4i", 0.0897, 0, 0.1474], ["Ta", "4i", 0.26, 0, 0.6026], ["Te", "4i", 0.3342, 0, 0.3115], ["Te", "4i", 0.3896, 0, 0.0207], ["Se", "4i", 0.0829, 0, 0.3486]], "relaxed_in": "r²SCAN+rVV10", "before_relaxation": {"source": "a calculated one from the Open Quantum Materials Database", "space_group": "C2/m", "cell": {"a": 14.875, "b": 3.483, "c": 12.454, "beta": 125.32}, "sites": [["Ta", "4i", 0.0876, 0, 0.1464], ["Ta", "4i", 0.2643, 0, 0.6059], ["Te", "4i", 0.3189, 0, 0.2957], ["Te", "4i", 0.3977, 0, 0.0287], ["Se", "4i", 0.0879, 0, 0.3561]]}}, "values": {"formation_energy_eV_per_atom": -0.58, "energy_above_hull_meV_per_atom": 0, "cohesive_energy_eV_per_atom": 5.46, "band_gap_eV": 0.0, "states_at_fermi_level_per_eV_per_atom": 0.29, "unenhanced_sommerfeld_coefficient_mJ_per_K2_per_mol_of_atoms": 0.68, "density_g_per_cm3": 9.28, "volume_Å3_per_atom": 24.92, "magnetic_order": "none", "formation_energy_with_spin_orbit_eV_per_atom": -0.58, "band_gap_with_spin_orbit_eV": 0.0, "states_at_fermi_level_with_spin_orbit_per_eV_per_atom": 0.3, "dimensions_of_bonding": 2, "is_polar": false, "nearest_neighbours_Å": {"Ta–Se": 2.58, "Ta–Te": 2.77}, "neighbours": {"Ta1": "1 Se at 2.58 Å, 5 Te (1 at 2.80, 2 at 2.87 and 2 at 2.88 Å) and 5 Ta (1 at 2.99, 2 at 3.07 and 2 at 3.47 Å) [TaSeTe₅ trigonal prism]", "Ta2": "3 Se (2 at 2.60 and 1 at 2.63 Å), 2 Te at 2.77 Å and 6 Ta (2 at 2.97, 2 at 3.07 and 2 at 3.47 Å)", "Te1": "3 Ta (2 at 2.77 and 1 at 2.80 Å)", "Te2": "4 Ta (2 at 2.87 and 2 at 2.88 Å)", "Se": "4 Ta (1 at 2.58, 2 at 2.60 and 1 at 2.63 Å)"}, "lowest_mixture_of_other_formulas": [{"formula": "Ta2Te3", "space_group": "C2/m", "share_of_atoms": 0.667, "formation_energy_eV_per_atom": -0.417, "structure_is_from": "the Materials Project"}, {"formula": "Ta3Se4", "space_group": "P6_3/m", "share_of_atoms": 0.175, "formation_energy_eV_per_atom": -0.842, "structure_is_by_analogy": true}, {"formula": "Ta7Se12", "space_group": "C2/m", "share_of_atoms": 0.158, "formation_energy_eV_per_atom": -0.915, "structure_is_by_analogy": true}], "energy_above_that_mixture_meV_per_atom": -10}, "notes_on_the_results": {"notes": ["DFT reaches this structure both by itself and after a learned potential has taken the relaxation's first steps. No distortion of lower symmetry was looked for, except any that an order of spins or orbitals brings, so the crystal may be unstable against one.", "Through its 5 Te and 1 Se, Ta1 shares a face with 1 Ta, edges with 6 Ta, and a corner with 1 Ta (Ta–Se–Ta 128°). Through its 2 Te and 3 Se, Ta2 shares edges with 6 Ta, and a corner with 1 Ta (Ta–Se–Ta 128°).", "The strongest bonds, judged by their lengths, form layers, and the shortest contact between those is Te–Se at 3.72 Å.", "No lower state came from starting with parallel spins.", "It has no gap, as the valence and conduction bands overlap, by at least 0.46 eV.", "With spin–orbit coupling it has no gap, as the valence and conduction bands overlap by at least 0.48 eV. Without it there is none, as they overlap by at least 0.46 eV. The two overlaps come from different k-points, so a change in them needn't all be the coupling's."]}, "run_times": {"relaxation_and_ground_state": ["The learned potential PET-MAD, first guess at the structure, which DFT may not use (10 atoms): 14 s on 4 vCPUs (AMD EPYC).", "r²SCAN+rVV10 single point, 3 runs (10 atoms): from 15 s (144 k-points, light settings) to 18 s (48 k-points, spin-polarised) on 4 vCPUs (AMD EPYC), summing to 50 s.", "r²SCAN+rVV10 single point, 2 runs (10 atoms, 144 k-points, spin-polarised, light settings): 11 to 12 s each on 16 vCPUs (AMD EPYC).", "r²SCAN+rVV10 relaxation, 5 runs (10 atoms): from 9 s (81 k-points, 5 steps) to 25 s (225 k-points, 8 steps) on 16 vCPUs (AMD EPYC), summing to 87 s.", "r²SCAN+rVV10 single point with band energies, 2 runs (10 atoms, 225 k-points): 11 s (bands at 35 k-points) and 19 s (bands at 278 k-points) on 16 vCPUs (AMD EPYC).", "r²SCAN+rVV10 single point with density of states (10 atoms, 108 k-points, 864-point k-mesh for the density of states): 15 s on 16 vCPUs (AMD EPYC).", "r²SCAN+rVV10+SOC single point with density of states (10 atoms, 108 k-points, 864-point k-mesh for the density of states): 54 s on 16 vCPUs (AMD EPYC).", "r²SCAN+rVV10+SOC single point with band energies (10 atoms, 108 k-points, bands at 12 k-points): 19 s on 16 vCPUs (AMD EPYC).", "Together these used 65 vCPU-minutes."]}}